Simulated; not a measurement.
{"formula": "Sr2LaTi2O7", "space_group": "Cm", "property": "magnetic moments under pressure", "method": {"name": "r²SCAN+U (U = 1.4 eV on Ti), from cells of slightly less and more volume with the shape and atoms relaxed, at 0 K", "program": "dft", "known_error": "In our tests of r²SCAN on three strongly magnetic metals, the net moment's fall with pressure was within 12% of the measured one in two of them, but three times too small in YFe₂, and in 29 crystals whose d ln m/d ln V was 1 or more, another meta-GGA found no magnetic order in half, and typically differed by a factor of two in the rest."}, "notes": ["The remaining notes are on the crystal's structure and ground state.", "r²SCAN+U can choose the wrong magnetic order, or give one to a crystal that really has none.", "A U can give moments to a compound with one d electron that really has none, as it does the metal SrVO₃, and VO₂, whose ions really pair.", "With a U, an order of the d orbitals can distort a crystal far more than it really does."], "caution": "Some of these results are doubtful; see the notes after them.", "structure": {"cell": {"a": 20.804, "b": 3.92, "c": 7.88, "beta": 100.92}, "sites": [["Sr", "2a", 0, 0, 0], ["Sr", "2a", 0.0001, 0, 0.5015], ["Sr", "2a", 0.1775, 0, 0.0882], ["Sr", "2a", 0.1775, 0, 0.5907], ["La", "2a", 0.8102, 0, 0.4058], ["La", "2a", 0.8101, 0, 0.9059], ["Ti", "2a", 0.4001, 0, 0.2006], ["Ti", "2a", 0.4, 0, 0.7009], ["Ti", "2a", 0.5925, 0, 0.7969], ["Ti", "2a", 0.593, 0, 0.2972], ["O", "2a", 0.0915, 0, 0.2964], ["O", "2a", 0.092, 0, 0.7967], ["O", "2a", 0.2974, 0, 0.1471], ["O", "2a", 0.2973, 0, 0.6515], ["O", "2a", 0.392, 0, 0.4484], ["O", "2a", 0.3933, 0, 0.9456], ["O", "2a", 0.4918, 0, 0.2476], ["O", "2a", 0.4925, 0, 0.7458], ["O", "2a", 0.5915, 0, 0.0409], ["O", "2a", 0.592, 0, 0.5522], ["O", "2a", 0.6969, 0, 0.8495], ["O", "2a", 0.6978, 0, 0.3492], ["O", "2a", 0.8922, 0, 0.1967], ["O", "2a", 0.8932, 0, 0.6974]], "relaxed_in": "r²SCAN+U (U = 1.4 eV on Ti)", "starting_structure": "a calculated one, made by putting other elements into a structure from the Materials Project or the Crystallography Open Database and relaxing it with the learned potential PET-OMat"}, "values": {"log_moment_slope_with_log_volume": 0.14, "hydrostatic_bulk_modulus_GPa": 155}, "ground_state": {"method": "r²SCAN+U", "program": "dft", "energy_above_hull_meV_per_atom": 6, "magnetic_order": "ferromagnetic", "kind_of_order_is_decided_in_this_method": false}, "notes_on_the_results": {"notes": ["With 2% less and more volume (steps of 0.02 in ln V), and the shape and atoms relaxed, in the same magnetic order, the pressure changes by +3.24 and −2.97 GPa, which is a bulk modulus of 155 GPa. Each 1% of volume changes a by 0.34%, b by 0.32% and c by 0.34%, and the angles too.", "The integral of the spin density's size, which is 0.10 μB per atom, changes by −0.39% when squeezed and by +0.15% when stretched, so d ln m/d ln V is 0.14. The net moment changes by −0.003 and 0.000 μB per formula unit.", "Its elastic constants didn't settle whether the structure is mechanically stable, and these results are for it with its symmetry kept.", "The remaining notes are on the crystal's structure and ground state.", "The crystal's structure is within 0.1 Å of space group I4mm.", "The crystal's relaxation began in space group I4mm with 12 atoms in the primitive cell, and didn't keep that symmetry.", "The ground state's Fermi level lies about 1.2 eV above a gap of about 2.0 eV, with 2 electrons between them for every 24 atoms.", "The crystal comes out as a metal with its U, which suits insulators: a U favours moments, and an order of charges or orbitals that would open a gap can be missed."]}, "run_times": {"this_property": ["r²SCAN+U relaxation in a fixed cell, 7 runs (48 atoms, 180 k-points, spin-polarised): from 11 min (6 steps) to 17 min (7 steps) on 16 vCPUs (AMD EPYC), summing to 1.7 h."]}}